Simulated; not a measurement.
{"formula": "Y2Fe2RhIr2B4", "space_group": "Fmmm", "property": "relaxed structure and formation energy", "method": {"name": "r²SCAN", "program": "dft", "known_error": "On magnetic metals in our tests, it missed measured formation enthalpies by 0.08 eV per atom and volumes by 2% on average. Its competing phases and elements may have used any of our builds. Put on one zero, their energies agreed within 0.13 meV per atom in nine of ten, but about one magnetic run in fifty ended in another state."}, "notes": ["A learned potential took the relaxation's first steps, and DFT finished it. No distortion of lower symmetry was looked for, except any that an order of spins or orbitals brings, so the crystal may be unstable against one.", "The values with spin–orbit coupling rest on a further run, with no atom moved and the spins started along c. All the others leave it out.", "The hull is built from a list of measured and predicted phases of these elements, in the same method. Most of those were relaxed by a learned potential and then loosely by DFT, which in a few left the potential's cell as it was.", "In our tests the cohesive energies of 22 transition metals missed by 0.4 eV per atom on average, and a compound carries its elements' errors in proportion.", "The states at the Fermi level are averaged over about 0.1 eV.", "Our list of phases has no other structure of this formula, so none was compared.", "r²SCAN puts the magnetic metals Cr, Fe and Co too low in energy beside many of their compounds, so one that has been made can seem unstable, most of all where that element is among its competing phases. In our tests, the formation energies of CoSb, Co₂P, Zr₂Co, HfCo₂, FeGe, FeSi and Cr₃Si lay about 0.1 to 0.2 eV per atom above measured ones, but those of Pt's alloys with Cr or Fe (CrPt₃, FePt, FePt₃ and Fe₃Pt) lay about as far below.", "r²SCAN can give a metal moments that are too large, or that the real one lacks, and can choose the wrong order."], "caution": "Some of these results are doubtful; see the notes after them.", "values": {"formation_energy_eV_per_atom": -0.608, "energy_above_hull_meV_per_atom": 65, "cohesive_energy_eV_per_atom": 6.25, "band_gap_eV": 0.0, "states_at_fermi_level_per_eV_per_atom": 0.38, "unenhanced_sommerfeld_coefficient_mJ_per_K2_per_mol_of_atoms": 0.89, "density_g_per_cm3": 9.23, "volume_Å3_per_atom": 13.41, "magnetic_order": "antiferromagnetic", "kind_of_order_is_decided_in_this_method": false, "net_moment_μB_per_formula_unit": 0.0, "formation_energy_with_spin_orbit_eV_per_atom": -0.603, "band_gap_with_spin_orbit_eV": 0.0, "states_at_fermi_level_with_spin_orbit_per_eV_per_atom": 0.39, "dimensions_of_bonding": 3, "is_polar": false, "nearest_neighbours_Å": {"Ir–B": 2.11, "Fe–B": 2.14, "Rh–B": 2.14, "Y–B": 3.04}, "neighbours": {"Y": "8 B (2 at 3.04, 4 at 3.11 and 2 at 3.32 Å), 4 Ir at 3.04 Å, 2 Rh at 3.12 Å, 4 Fe at 3.22 Å and 3 Y (1 at 3.24 and 2 at 3.59 Å)", "Fe": "4 B at 2.14 Å, 2 Fe at 2.67 Å, 2 Rh at 2.79 Å, 2 Ir at 2.82 Å and 4 Y at 3.22 Å", "Rh": "4 B at 2.14 Å, 4 Fe at 2.79 Å and 4 Y at 3.12 Å", "Ir": "4 B at 2.11 Å, 2 Ir at 2.67 Å, 2 Fe at 2.82 Å and 4 Y at 3.04 Å", "B": "2 Ir at 2.11 Å, 1 Rh at 2.14 Å, 2 Fe at 2.14 Å and 3 Y (1 at 3.04 and 2 at 3.11 Å)"}, "shortest_distances_of_other_pairs_Å": {"Rh–Ir": 3.97}, "lowest_mixture_of_other_formulas": [{"formula": "Y2Rh2Ir3B4", "space_group": "Fmmm", "share_of_atoms": 0.292, "formation_energy_eV_per_atom": -0.846, "structure_is_from": "OQMD"}, {"formula": "YIrB2", "space_group": "Pnma", "share_of_atoms": 0.288, "formation_energy_eV_per_atom": -0.808, "structure_is_from": "our own calculations"}, {"formula": "Fe2B", "space_group": "I4/mcm", "share_of_atoms": 0.273, "formation_energy_eV_per_atom": -0.243, "structure_is_from": "the Materials Project"}, {"formula": "Y6Rh5Ir", "space_group": "Cmmm", "share_of_atoms": 0.091, "formation_energy_eV_per_atom": -0.878, "structure_is_from": "Alexandria"}, {"formula": "YIr2B2", "space_group": "Fddd", "share_of_atoms": 0.057, "formation_energy_eV_per_atom": -0.841, "structure_is_from": "the Materials Project"}], "energy_above_that_mixture_meV_per_atom": 65}, "structure": {"cell": {"a": 5.334, "b": 9.79, "c": 11.299}, "sites": [["Y", "8i", 0, 0, 0.3566], ["Fe", "8e", 0.25, 0.25, 0], ["Rh", "4a", 0, 0, 0], ["Ir", "8f", 0.25, 0.25, 0.25], ["B", "16m", 0, 0.1617, 0.1273]], "relaxed_in": "r²SCAN", "before_relaxation": {"source": "a calculated one from the Open Quantum Materials Database", "space_group": "Fmmm", "cell": {"a": 5.381, "b": 9.61, "c": 11.289}, "sites": [["Y", "8i", 0, 0, 0.3602], ["Fe", "8e", 0.25, 0.25, 0], ["Rh", "4a", 0, 0, 0], ["Ir", "8f", 0.25, 0.25, 0.25], ["B", "16m", 0, 0.168, 0.123]]}}, "notes_on_the_results": {"notes": ["The formation energy is relative to hcp Y (ferromagnetic in r²SCAN, unlike the real metal; the moments lower that metal by about 40 meV per Y atom), ferromagnetic bcc Fe, fcc Rh, fcc Ir and α-rhombohedral B.", "The magnetic order is undecided, since the lowest states are too close to rank with confidence."]}, "run_times": {"relaxation_and_ground_state": ["The learned potential PET-OMat, first guess at the structure, which DFT may not use (11 atoms): 10 s on 4 vCPUs (Intel Xeon).", "r²SCAN single point, 6 runs (11 atoms): from 11 s (60 k-points, spin-polarised) to 25 s (256 k-points, spin-polarised, light settings) on 4 vCPUs, summing to 97 s.", "r²SCAN single point, 16 runs (spin-polarised): from 9 s (22 atoms, 120 k-points, light settings) to 59 s (22 atoms, 128 k-points, light settings) on 16 vCPUs, summing to 6.4 min.", "r²SCAN relaxation, 3 runs (spin-polarised): from 32 s (11 atoms, 256 k-points, 8 steps) to 51 s (22 atoms, 144 k-points, 6 steps) on 16 vCPUs (Intel Xeon), summing to 2.2 min.", "r²SCAN single point with band energies (22 atoms, 384 k-points, bands at 160 k-points, spin-polarised): 84 s on 16 vCPUs (Intel Xeon).", "r²SCAN single point with density of states (22 atoms, 81 k-points, 648-point k-mesh for the density of states, spin-polarised): 58 s on 16 vCPUs (Intel Xeon).", "r²SCAN+SOC single point with density of states (22 atoms, 81 k-points, 648-point k-mesh for the density of states): 2.3 min on 16 vCPUs (Intel Xeon).", "Together these used 3.6 vCPU-hours."]}}